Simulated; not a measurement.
{"formula": "Rb2GdTbS4", "space_group": "P-3m1", "property": "band gap", "method": {"name": "HSE06, without phonons or spin–orbit coupling", "program": "our DFT code", "known_error": "In our tests on six semiconductors with 4f electrons in the core, HSE06's gap was narrower than the measured one, mostly an edge of absorption, by 0.35 eV on average and by up to 0.6."}, "notes": ["Whether the gap is direct is judged in the zone of the magnetic cell, which is twice as large as the crystal's primitive cell and folds its bands.", "Real 4f levels can lie within the gap, and absorb light below it.", "HSE06 with spin–orbit coupling isn't set up here for magnets.", "The remaining notes are on the crystal's structure and ground state.", "Tb is calculated as trivalent, with its 4f electrons held in the core, so their moment and levels are left out. Its PAW file is pslibrary's, regenerated with an added f projector that was set by agreement with VASP.", "r²SCAN+rVV10 can choose the wrong magnetic order, or give one to a crystal that really has none."], "structure": {"cell": {"a": 4.069, "c": 15.245}, "sites": [["Rb", "2d", "1/3", "2/3", 0.2506], ["Gd", "1a", 0, 0, 0], ["Tb", "1b", 0, 0, 0.5], ["S", "2d", "1/3", "2/3", 0.5969], ["S", "2d", "1/3", "2/3", 0.9018]], "relaxed_in": "r²SCAN+rVV10", "starting_structure": "a calculated one from the Open Quantum Materials Database"}, "values": {"band_gap_eV": 3.25, "gap_type": "direct", "least_direct_gap_eV": 3.25, "band_gap_with_spin_orbit_eV": null}, "ground_state": {"method": "r²SCAN+rVV10", "program": "our DFT code", "energy_above_hull_meV_per_atom": 1, "band_gap_eV": 2.66, "magnetic_order_without_the_4f_moments_of_Tb": "antiferromagnetic"}, "run_times": {"this_property": ["Our DFT code, HSE06 single point with band energies (16 atoms, 18 k-points, bands at 5 k-points, spin-polarised): 8.0 min on 16 vCPUs (Intel Xeon)."]}}